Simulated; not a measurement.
{"formula": "AgI2Cl4", "space_group": "Imm2", "property": "magnetocrystalline anisotropy and orbital moments", "method": {"name": "r²SCAN with spin–orbit coupling, by second variation with a local stand-in for r²SCAN's exchange–correlation kernel in the spins' response", "program": "dft", "known_error": "On 20 ferromagnetic metals in our tests, given their measured structures and orders, it had the measured easy direction for 15 and the anisotropy constant within a factor of two for 10, but another order can reverse its sign."}, "notes": ["These values belong to the calculated collinear order, which may well not be the real one, and another order would have others.", "The finest k-mesh has 1,536 points, with 121 empty bands and a smearing of 0.1 eV.", "An element's sites are numbered as they come in the structure.", "The remaining notes are on the crystal's structure and ground state.", "Without a U, r²SCAN+rVV10 can turn an insulating oxide or halide with moments into a metal.", "r²SCAN+rVV10 can give a metal moments that are too large, or that the real one lacks, and can choose the wrong order."], "caution": "The crystal's structure or ground state is in some doubt; see the notes after the results.", "structure": {"cell": {"a": 3.646, "b": 12.488, "c": 9.202}, "sites": [["Ag", "2a", 0, 0, 0], ["I", "4d", 0, 0.1853, 0.446], ["Cl", "2a", 0, 0, 0.5752], ["Cl", "2b", 0, 0.5, 0.6825], ["Cl", "4d", 0, 0.3666, 0.3386]], "relaxed_in": "r²SCAN+rVV10", "starting_structure": "a calculated one from the Alexandria database"}, "values": {"anisotropy_constant_MJ_per_m3": null}, "ground_state": {"method": "r²SCAN+rVV10", "program": "dft", "energy_above_hull_meV_per_atom": 80, "magnetic_order": "ferromagnetic", "kind_of_order_is_decided_in_this_method": false}, "notes_on_the_results": {"notes": ["None of the figures below is given as a value, since it is an oxide or a halide that comes out as a metal, which is often false and then spoils the anisotropy.", "Spin–orbit coupling is added to the collinear state by second variation. In r²SCAN the spin moments within atomic spheres are Ag 0.10, Cl2 0.12 μB.", "The easiest direction comes out as b. Spins along a cost 0.112 meV per magnetic atom more, and along c, the hardest, 0.139. The barrier between the first two is K = 0.086 MJ/m³, to within about 0.039 from the k-points and their smearing.", "Orbital moments within atomic spheres, in second variation, with the spins along b and then along a, and positive where parallel to the atom's spin: Ag 0.051 and 0.011; Cl2 −0.018 and 0.001 μB.", "The remaining notes are on the crystal's structure and ground state.", "The crystal's relaxation began in space group Cm with 7 atoms in the primitive cell, and ended within 0.03 Å of the higher symmetry of space group Imm2.", "The magnetic order is undecided, since the lowest states are too close to rank with confidence."]}, "run_times": {"this_property": ["r²SCAN single point with force-theorem magnetic anisotropy, 2 runs (7 atoms, 192 k-points, spin-polarised): 3.3 min and 9.2 min (1,536-point k-mesh for the non-self-consistent bands) on 16 vCPUs (Intel Xeon).", "pymatgen, Ewald sums of magnetic dipoles: 1 s on 4 vCPUs (Intel Xeon).", "Together these used 3.3 vCPU-hours."]}}